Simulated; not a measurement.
{"formula": "PaO2", "space_group": "Fm-3m", "property": "orbital make-up of the electronic states", "method": {"name": "r²SCAN, with Löwdin's projections of the states", "program": "our DFT code", "known_error": "In our tests on 61 crystals, our DFT code and VASP agreed within 0.05 eV on a centre and 1 point on a share nine times in ten, but another choice of orbitals often changes a share by 10 to 60% of itself, and typically moves a centre by 0.1 eV, or by 0.3 for an early metal's d and 0.7 for a metal's p."}, "notes": ["Our DFT code projects the states on free atoms' orbitals, made orthogonal by Löwdin's method, and our own script averages over energy, so counts and shares are approximate.", "A shell's centre is the mean energy of the middle 80% of its filled states, over all its element's atoms, and its marks are the means around their 10% and 90% points. Its count includes its share of the bonds, so a formally empty shell has one too.", "What a shell has below the lowest energy that is counted, as in the 2s bands of N, O and F, is left out, so its count can be short.", "Energies are from the Fermi level, and states are counted down to −12 eV. A shell may have gaps between its marks, so its centre is a mean and needn't be a level. Weight in a distant band can pull a mark far out, and the centre too.", "In reality the 5f states of Pa are much changed by spin–orbit coupling and by correlation, which are left out, so their figures are only a rough guide.", "Densities of states are of both spins, and are converged to about 5%, except beside narrow peaks and in dips. Those at the Fermi level are averaged over about 0.1 eV, so beside a steep edge they take in its tail.", "The rest of the states lies in shells that aren't named, such as most elements' outer s, or in no orbital, as between the atoms. Most metals' empty p shells aren't projected on, so their neighbours' counts and shares take in part of that weight.", "The d shell of Pa is wide enough to take in part of the neighbours' states, so its weight in the filled states and at the Fermi level can be too high.", "The remaining notes are on the crystal's structure and ground state.", "Few compounds of Pa have been made, so a missing competing phase is likelier than usual."], "caution": "The crystal's structure or ground state is in some doubt; see the notes after the results.", "structure": {"cell": {"a": 5.437}, "sites": [["Pa", "4a", 0, 0, 0], ["O", "8c", 0.25, 0.25, 0.25]], "relaxed_in": "r²SCAN", "starting_structure": "a measured one from the Crystallography Open Database"}, "values": {"filled_shells": {"Pa 6d": {"electrons_per_atom": 1.5, "centre_eV": -7.06, "lower_mark_eV": -8.2, "upper_mark_eV": -3.3}, "Pa 5f": {"electrons_per_atom": 1.7, "centre_eV": -3.0, "lower_mark_eV": -6.8, "upper_mark_eV": -0.1}, "O 2p": {"electrons_per_atom": 4.6, "centre_eV": -6.27, "lower_mark_eV": -7.9, "upper_mark_eV": -4.9}}, "states_at_the_fermi_level_per_eV_per_atom": 0.65, "mean_states_per_eV_per_atom_in_ranges_from_the_fermi_level": {"−1.5 to 0 eV": 0.22, "−0.3 to 0 eV": 1.08, "0 to 0.3 eV": 0.65, "0 to 1.5 eV": 2.38}, "shares_at_the_fermi_level_percent": {"Pa 5f": 85, "Pa 6d": 10, "O 2p": 4, "the rest": 1}, "states_at_the_fermi_level_per_eV_per_atom_of_its_element": {"Pa 6d": 0.2, "Pa 5f": 1.66, "O 2p": 0.036}}, "ground_state": {"method": "r²SCAN", "program": "our DFT code", "energy_above_hull_meV_per_atom": 0, "magnetic_order": "none"}, "notes_on_the_results": {"notes": ["Within 1.5 eV of the Fermi level the density of states, per eV and atom and averaged over about 0.1 eV, is highest (3.70) at +1.35 eV. Unaveraged, it is under 0.002, as in a gap or a very light band, from about −4.52 to −0.32 eV.", "The remaining notes are on the crystal's structure and ground state.", "r²SCAN puts the filled 5f levels of protactinium too high and the empty ones too low, which can close a gap. Such salts are usually insulators, so the real crystal may well have a gap.", "Spin–orbit coupling takes the ground state's density of states at the Fermi level from 0.65 to 0.87 per eV per atom. So large a change may come from a sharp peak, and is then unreliable."]}, "run_times": {"this_property": ["Our DFT code, r²SCAN single point with density of states (3 atoms, 11×11×11 k-mesh, 21×21×21 k-mesh for the density of states): 7 s on 4 vCPUs (AMD EPYC)."]}}